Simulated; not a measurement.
{"formula": "CeCd2I8", "space_group": "C2/m", "property": "Bader charges", "method": {"name": "r²SCAN+rVV10, with Bader's analysis of the density", "program": "our DFT code", "known_error": "In our tests on over 100 crystals, our DFT code's and VASP's mean charges of an element differed by 0.01 e in the median, and by about 0.3 e at most, in perchlorates, where our DFT code's match a calculation with all the electrons."}, "notes": ["A Bader charge is not an oxidation state: in a salt it's usually smaller, and in an alloy it also counts how the atoms share the space.", "Our own script averages the atoms' charges, and gives any maximum of the density on a bond between two like atoms of a non-metal or metalloid to those atoms.", "The values leave out spin–orbit coupling.", "The remaining notes are on the crystal's structure and ground state.", "r²SCAN leaves the 4f electron of trivalent Ce at the Fermi level, which can make an insulator a metal. A partly filled 4f shell has several states in r²SCAN, and a calculation can end in one that is up to 0.1 eV per atom above the lowest.", "The ground state's two gaps alone don't show whether spin–orbit coupling has inverted the bands."], "caution": "The crystal's structure or ground state is in some doubt; see the notes after the results.", "values": {"mean_charges_e": {"Ce": 1.86, "Cd": 0.8, "I": -0.43}, "mean_basin_volumes_Å3": {"Ce": 20.5, "Cd": 22.6, "I": 49.2}}, "structure": {"cell": {"a": 15.267, "b": 8.536, "c": 7.072, "beta": 90.85}, "sites": [["Ce", "2a", 0, 0, 0], ["Cd", "4i", 0.1786, 0, 0.6079], ["I", "4i", 0.1768, 0, 0.2074], ["I", "4i", 0.3461, 0, 0.7288], ["I", "8j", 0.0742, 0.2525, 0.7459]], "relaxed_in": "r²SCAN+rVV10", "starting_structure": "a calculated one from the Alexandria database"}, "ground_state": {"method": "r²SCAN+rVV10", "program": "our DFT code", "energy_above_hull_meV_per_atom": 106, "magnetic_order": "none"}, "notes_on_the_results": {"notes": ["The remaining notes are on the crystal's structure and ground state.", "The crystal's relaxation moved far from the starting structure.", "In r²SCAN+rVV10, a gap as narrow as this crystal's is often half the real one, or less.", "Its Ce comes out tetravalent, with no moment, which is doubtful in a compound without N, O, F or Cl: in our tests Ce was trivalent in all 30 such compounds that had a gap and a measured structure, though most of their formulas ask for that. So the real crystal, if it exists, may have moments on Ce, and then a narrower gap or none, whatever the method's usual error."]}, "run_times": {"this_property": ["Our DFT code, r²SCAN+rVV10 single point with Bader charges (11 atoms, 90 k-points): 47 s on 16 vCPUs (Intel Xeon)."]}}